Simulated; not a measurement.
{"formula": "Li3V5O8", "space_group": "C2/m", "property": "magnetic ordering temperature, exchange couplings and magnons", "method": {"name": "r²SCAN linear response, with a classical Monte Carlo", "program": "The DFT code and UppASD 6.0.2", "known_error": "On insulators it came within a fifth of the measured ordering temperature for 10 of 16 in our first test, but within a quarter for only 3 of 11 in a second, where it gave 0.5 to 5 times the measured one."}, "notes": ["These values belong to the calculated collinear order, which may well not be the real one, and another order would have others.", "The spins are turned slightly, with all the electrons free to relax, and the energy is mapped on E = −Σ J e·e over pairs of unit vectors, so a positive J favours parallel spins.", "The response is on a k-mesh of 600 points, with 172 empty bands and a smearing of 0.1 eV.", "The response leaves out the U with which the crystal was relaxed.", "The Curie–Weiss temperature is much rougher than an ordering temperature, and can have the wrong sign where couplings compete.", "An element's sites are numbered as they come in the structure.", "The remaining notes are on the crystal's structure and ground state.", "In our tests on oxides, the gap in r²SCAN with a U missed measured ones by 0.5 eV on average, and was about as often too wide as too narrow.", "r²SCAN+U can choose the wrong magnetic order, or give one to a crystal that really has none.", "With a U, an order of the d orbitals can distort a crystal far more than it really does."], "caution": "The crystal's structure or ground state is in some doubt; see the notes after the results.", "structure": {"cell": {"a": 10.239, "b": 5.868, "c": 5.939, "beta": 124.48}, "sites": [["Li", "2a", 0, 0, 0], ["Li", "4e", 0.25, 0.25, 0], ["V", "2b", 0, 0.5, 0], ["V", "2c", 0, 0, 0.5], ["V", "2d", 0, 0.5, 0.5], ["V", "4f", 0.25, 0.25, 0.5], ["O", "4i", 0.2509, 0, 0.7363], ["O", "4i", 0.2525, 0, 0.2667], ["O", "8j", 0.0043, 0.2548, 0.2606]], "relaxed_in": "r²SCAN+U (U = 1 eV on V)", "starting_structure": "a calculated one from the Materials Project"}, "values": {"curie_temperature_K": null}, "ground_state": {"method": "r²SCAN+U", "program": "dft", "energy_above_hull_meV_per_atom": 6, "magnetic_order": "ferrimagnetic", "kind_of_order_is_decided_in_this_method": false}, "notes_on_the_results": {"notes": ["Since this calculation closes the gap, none of the figures below is given as a value.", "In this calculation it is a metal, although the ground state has a gap, so what follows are a metal's couplings and may be far from the insulator's. Its spins are V2 2.41, V1 2.47, V3 2.11 and V4 1.97 μB, with what they induce around them.", "The chief couplings in meV, each with the first atom's number of such neighbours and how their spins lie: V2–V3 −3.9 (2 at 2.93 Å, parallel); V4–V4 +14.1 (2 at 2.93 Å, parallel); V2–V4 −34.9 (4 at 2.95 Å, opposed); V3–V4 −32.5 (4 at 2.95 Å, opposed); V1–V3 −19.3 (2 at 2.97 Å, opposed); V1–V4 −19.9 (4 at 2.99 Å, parallel); V2–V1 −20.4 (4 at 4.17 Å, opposed). They are chosen by strength, number and nearness, and the strongest left out is V2–V1 −11.8 (2 at 4.22 Å, opposed).", "All of one atom's couplings add up to: V2 +249, V1 +77.4, V3 +158, V4 +120 meV. In such a sum each counts as positive where it favours this order. The model fades them out between 7 and 14 Å, and each sum is of the faded ones, though the chief couplings are given whole. In the model, parallel spins lie 164 meV per spin above this order, with the structure held.", "In the model this order is stable against every small turn, so no spiral, canting or other order lies lower.", "In a classical Monte Carlo (UppASD) it orders at 377 K, against 609 K in mean field. The Curie–Weiss temperature is −723 K. In a ferrimagnet the Curie–Weiss temperature describes only the susceptibility far above the transition, and says little about the transition itself.", "Magnons, by UppASD's linear spin-wave theory without anisotropy: their band is 216 meV wide, and the stiffness D of ħω = Dq² is 1130 meV Å², the geometric mean of three principal values that run from 410 to 2800. That is an exchange stiffness A of 5.9 pJ/m. The higher magnons would be broadened by the electrons' spin flips.", "The remaining notes are on the crystal's structure and ground state.", "The crystal's structure is within 0.1 Å of space group R-3m.", "The crystal's relaxation began in space group R-3m with 16 atoms in the primitive cell, and didn't keep that symmetry.", "The magnetic order is undecided, since the lowest states are too close to rank with confidence."]}, "run_times": {"this_property": ["r²SCAN single point (16 atoms, 120 k-points, spin-polarised, light settings): 34 s on 4 vCPUs (Intel Xeon).", "r²SCAN single point with exchange couplings (16 atoms, 600 k-points, spin-polarised): 2.1 h on 16 vCPUs (Intel Xeon).", "UppASD, classical Heisenberg Monte Carlo temperature scan with the model's ground state and spin waves (5 spins and 969 couplings per cell, supercells of some thousands of spins): 30 s on 16 vCPUs (AMD EPYC).", "Together these used 34 vCPU-hours."]}}